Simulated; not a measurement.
{"formula": "TlPrMo2O8", "space_group": "P4/nnc", "property": "orbital make-up of the electronic states", "method": {"name": "r²SCAN, with Löwdin's projections of the states", "program": "our DFT code", "known_error": "In our tests on 61 crystals, our DFT code and VASP agreed within 0.05 eV on a centre and 1 point on a share nine times in ten, but another choice of orbitals often changes a share by 10 to 60% of itself, and typically moves a centre by 0.1 eV, or by 0.3 for an early metal's d and 0.7 for a metal's p."}, "notes": ["Our DFT code projects the states on free atoms' orbitals, made orthogonal by Löwdin's method, and our own script averages over energy, so counts and shares are approximate.", "A shell's centre is the mean energy of the middle 80% of its filled states, over all its element's atoms, and its marks are the means around their 10% and 90% points. Its count includes its share of the bonds, so a formally empty shell has one too.", "What a shell has below the lowest energy that is counted, as in the 2s bands of N, O and F, is left out, so its count can be short.", "Energies are from the valence-band top, and states are counted down to −12 eV, or −17 for Tl 6s. A shell may have gaps between its marks, so its centre is a mean and needn't be a level. Weight in a distant band can pull a mark far out, and the centre too.", "The shares of the highest filled and the lowest empty state are means over any states that are degenerate with them. Those within 0.3 eV can differ, since a flatter band nearby can outweigh that state.", "The rest of the states lies in shells that aren't named, such as most elements' outer s, or in no orbital, as between the atoms. Most metals' empty p shells aren't projected on, so their neighbours' counts and shares take in part of that weight.", "The d shell of Pr is wide enough to take in part of the neighbours' states, so its weight in the filled states can be too high.", "These states are calculated without spin–orbit coupling, which would split Tl 6p.", "The remaining notes are on the crystal's structure and ground state.", "Pr is calculated as trivalent, with its 4f electrons held in the core, so their moment and levels are left out. Its PAW file is pslibrary's, regenerated with an added f projector that was set by agreement with VASP.", "Pr's filled 4f level can really lie above the anions' bands, and narrow the gap greatly.", "The gap in r²SCAN is usually too narrow, unless a real 4f level lies inside it.", "The ground state's values with spin–orbit coupling are our DFT code's without it, plus the changes that VASP finds in r²SCAN, since our DFT code can't add it with our PAW files that hold 4f electrons in the core."], "values": {"filled_shells": {"Tl 6s": {"electrons_per_atom": 1.9, "centre_eV": -2.39, "lower_mark_eV": -4.7, "upper_mark_eV": -0.2}, "Tl 6p": {"electrons_per_atom": 0.4, "centre_eV": -2.55, "lower_mark_eV": -4.3, "upper_mark_eV": -1.0}, "Pr 5d": {"electrons_per_atom": 1.1, "centre_eV": -2.98, "lower_mark_eV": -4.5, "upper_mark_eV": -1.0}, "Mo 4d": {"electrons_per_atom": 3.4, "centre_eV": -3.79, "lower_mark_eV": -4.5, "upper_mark_eV": -2.8}, "O 2p": {"electrons_per_atom": 4.7, "centre_eV": -2.08, "lower_mark_eV": -4.2, "upper_mark_eV": -0.5}}, "shares_within_0.3_eV_of_the_valence_band_top_percent": {"O 2p": 80, "Tl 6s": 16, "Mo 4d": 1, "the rest": 2}, "shares_within_0.3_eV_of_the_conduction_band_bottom_percent": {"Mo 4d": 53, "O 2p": 26, "Tl 6p": 9, "Pr 5d": 7, "the rest": 5}, "shares_of_the_highest_filled_state_percent": {"O 2p": 71, "Tl 6s": 28, "the rest": 1}, "shares_of_the_lowest_empty_state_percent": {"Mo 4d": 51, "O 2p": 21, "Tl 6p": 17, "Pr 5d": 5, "the rest": 5}}, "structure": {"origin_choice": 2, "cell": {"a": 6.312, "c": 9.633}, "sites": [["Tl", "2a", 0.25, 0.25, 0.25], ["Pr", "2b", 0.25, 0.25, 0.75], ["Mo", "4d", 0.25, 0.75, 0], ["O", "16k", 0.0585, 0.6329, 0.1102]], "relaxed_in": "r²SCAN", "starting_structure": "a calculated one from the Materials Project"}, "ground_state": {"method": "r²SCAN", "program": "our DFT code", "energy_above_hull_meV_per_atom": 0, "magnetic_order_without_4f_moments": "none"}, "run_times": {"this_property": ["Our DFT code, r²SCAN single point with density of states (24 atoms, 48 k-points, 486-point k-mesh for the density of states): 25 s on 16 vCPUs (AMD EPYC)."]}}